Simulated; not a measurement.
{"formula": "Na2MgScF7", "space_group": "Imma", "property": "orbital make-up of the electronic states", "method": {"name": "r²SCAN, with Löwdin's projections of the states", "program": "our DFT code", "known_error": "In our tests on 61 crystals, our DFT code and VASP agreed within 0.05 eV on a centre and 1 point on a share nine times in ten, but another choice of orbitals often changes a share by 10 to 60% of itself, and typically moves a centre by 0.1 eV, or by 0.3 for an early metal's d and 0.7 for a metal's p."}, "notes": ["Our DFT code projects the states on free atoms' orbitals, made orthogonal by Löwdin's method, and our own script averages over energy, so counts and shares are approximate.", "A shell's centre is the mean energy of the middle 80% of its filled states, over all its element's atoms, and its marks are the means around their 10% and 90% points. Its count includes its share of the bonds, so a formally empty shell has one too.", "What a shell has below the lowest energy that is counted, as in the 2s bands of N, O and F, is left out, so its count can be short.", "Energies are from the valence-band top, and states are counted down to −12 eV. A shell may have gaps between its marks, so its centre is a mean and needn't be a level. Weight in a distant band can pull a mark far out, and the centre too.", "The shares of the highest filled and the lowest empty state are means over any states that are degenerate with them. Those within 0.3 eV can differ, since a flatter band nearby can outweigh that state.", "The rest of the states lies in shells that aren't named, such as most elements' outer s, or in no orbital, as between the atoms. Most metals' empty p shells aren't projected on, so their neighbours' counts and shares take in part of that weight.", "The d shell of Sc is wide enough to take in part of the neighbours' states, so its weight in the filled states can be too high.", "The remaining notes are on the crystal's structure and ground state.", "The gap of a halide in r²SCAN is typically 25 to 35% too narrow, by our tests."], "structure": {"cell": {"a": 7.294, "b": 10.395, "c": 7.505}, "sites": [["Na", "4a", 0, 0, 0], ["Na", "4c", 0.25, 0.25, 0.25], ["Mg", "4d", 0.25, 0.25, 0.75], ["Sc", "4b", 0, 0, 0.5], ["F", "4e", 0, 0.25, 0.8245], ["F", "8h", 0, 0.0963, 0.2638], ["F", "16j", 0.2079, 0.1182, 0.5645]], "relaxed_in": "r²SCAN", "starting_structure": "a calculated one from the Materials Project"}, "values": {"filled_shells": {"Sc 3d": {"electrons_per_atom": 1.0, "centre_eV": -2.15, "lower_mark_eV": -2.9, "upper_mark_eV": -1.4}, "F 2p": {"electrons_per_atom": 5.7, "centre_eV": -1.34, "lower_mark_eV": -2.5, "upper_mark_eV": -0.3}}, "shares_within_0.3_eV_of_the_valence_band_top_percent": {"F 2p": 99, "the rest": 1}, "shares_within_0.3_eV_of_the_conduction_band_bottom_percent": {"Sc 3d": 87, "F 2p": 8, "the rest": 6}, "shares_of_the_highest_filled_state_percent": {"F 2p": 99, "the rest": 1}, "shares_of_the_lowest_empty_state_percent": {"Sc 3d": 59, "F 2p": 4, "the rest": 37}}, "ground_state": {"method": "r²SCAN", "program": "our DFT code", "energy_above_hull_meV_per_atom": 10, "magnetic_order": "none"}, "run_times": {"this_property": ["Our DFT code, r²SCAN single point with density of states (22 atoms, 5×5×5 k-mesh, 10×10×10 k-mesh for the density of states): 26 s on 16 vCPUs (AMD EPYC)."]}}